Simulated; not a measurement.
{"formula": "Pb2YTaO6", "space_group": "C2/m", "property": "refractive index and optical absorption", "method": {"name": "r²SCAN with spin–orbit coupling, by independent particles, with the shift that would give HSE06's gap without the coupling, and without excitons, local fields or phonons", "program": "dft", "known_error": "In our tests it missed 15 measured gaps of compounds of Tl, Pb or Bi by 0.4 eV on average, mostly too low, and eight refractive indices were 4% too high."}, "notes": ["Each transition is smeared by 0.1 eV, which limits how well an onset is placed.", "The onsets share the error of HSE06's gap. In our tests on 25 oxides of early transition metals to which it gave 2 to 4 eV, HSE06 missed the measured gap, mostly an edge of absorption, by 0.4 eV on average, and was usually too wide.", "The remaining notes are on the crystal's structure and ground state.", "The gap in r²SCAN is typically 20 to 30% too narrow, by our tests.", "With spin–orbit coupling a gap in r²SCAN is usually too narrow, so it needn't be nearer the real one than the gap without."], "structure": {"cell": {"a": 10.039, "b": 5.859, "c": 5.966, "beta": 124.94}, "sites": [["Pb", "4i", 0.2457, 0, 0.7209], ["Y", "2a", 0, 0, 0], ["Ta", "2d", 0, 0.5, 0.5], ["O", "4i", 0.2683, 0, 0.1875], ["O", "8j", 0.0516, 0.26, 0.3204]], "relaxed_in": "r²SCAN", "starting_structure": "a calculated one from the Open Quantum Materials Database"}, "values": {"refractive_index_at_long_wavelengths": 2.38, "electronic_permittivity": 5.68, "refractive_index_at_589_nm": 2.5, "refractive_index_at_589_nm_by_polarisation": {"along b": 2.48, "nearly perpendicular to the ab plane": 2.48, "at 8° from a": 2.53}, "birefringence_at_long_wavelengths": 0.04, "birefringence_at_589_nm": 0.058, "abbe_number": 16, "onset_of_direct_absorption_at_1_per_μm_eV": 3.03, "onset_above_band_gap_eV": 0.27, "onset_of_direct_absorption_at_10_per_μm_eV": 4.0, "direct_absorption_at_589_nm_per_μm": 0, "efficiency_of_an_ideal_solar_cell_0.5_μm_thick_by_direct_absorption_percent": 3.9}, "ground_state": {"method": "r²SCAN", "program": "dft", "energy_above_hull_meV_per_atom": 54, "magnetic_order": "none"}, "notes_on_the_results": {"notes": ["Every transition is moved up by 0.62 eV, which without the coupling would make the least direct gap 3.24 eV, as in HSE06. The coupling narrows r²SCAN's least direct gap by 0.30 eV, to 2.32 eV, which the shift makes 2.93 eV. It narrows r²SCAN's band gap by 0.30 eV, and the same change turns the 3.06 eV in HSE06 into 2.76 eV.", "Some polarisation reaches 1 per μm at 2.93 eV, and at 3.75 eV all of them do, a spread of 0.81 eV. The first polarisation lies nearly perpendicular to the bc plane and the last along b, 90° apart.", "Up to 10 eV, the mean ε₂, smoothed by 0.1 eV, has a peak of 8.6 at 5.5 eV.", "Sunlight (AM1.5G) offers 3.5 mA/cm² above the band gap of 2.76 eV, of which a film 500 nm thick on a mirror, with no reflection at its front, absorbs 1.7 by direct transitions. With only the radiative loss of a perfect absorber with that gap, a film's efficiency would be 3.9%.", "Without the coupling, by the same functional and shift, absorption would reach 1 per μm at 3.35 eV, which is 0.29 eV above its band gap of 3.06 eV; the spread between polarisations would be 0.98 eV; the index at 589 nm would be 2.43; the Abbe number would be 19.4; a film's efficiency would be 1.8%."]}, "run_times": {"this_property": ["r²SCAN single point (10 atoms, 4×4×4 k-mesh): 5 s on 4 vCPUs (AMD EPYC).", "HSE06 single point with band energies (10 atoms, 4×4×4 k-mesh, bands at 2 k-points): 9 s on 16 vCPUs (AMD EPYC).", "r²SCAN+SOC single point with band energies (10 atoms, 4×4×4 k-mesh, with a search for the band edges over many further k-points): 8 s on 16 vCPUs (Intel Xeon).", "r²SCAN+SOC single point with independent-particle optics (10 atoms, 5×5×5 k-mesh, 15×15×15 k-mesh for the optics, 172 bands): 9.0 min on 16 vCPUs (Intel Xeon).", "r²SCAN single point with independent-particle optics (10 atoms, 5×5×5 k-mesh, 15×15×15 k-mesh for the optics, 86 bands): 27 s on 16 vCPUs (AMD EPYC).", "r²SCAN single point with independent-particle optics (10 atoms, 5×5×5 k-mesh, 86 bands, k·p interpolation between the k-points): 69 s on 4 vCPUs (Intel Xeon).", "Together these used 2.7 vCPU-hours."]}}